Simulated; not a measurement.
{"formula": "La2Pd3Ga4Si", "space_group": "P-4m2", "property": "orbital make-up of the electronic states", "method": {"name": "r²SCAN, with Löwdin's projections of the states", "program": "our DFT code", "known_error": "In our tests on 61 crystals, our DFT code and VASP agreed within 0.05 eV on a centre and 1 point on a share nine times in ten, but another choice of orbitals often changes a share by 10 to 60% of itself, and typically moves a centre by 0.1 eV, or by 0.3 for an early metal's d and 0.7 for a metal's p."}, "notes": ["Our DFT code projects the states on free atoms' orbitals, made orthogonal by Löwdin's method, and our own script averages over energy, so counts and shares are approximate.", "A shell's centre is the mean energy of the middle 80% of its filled states, over all its element's atoms, and its marks are the means around their 10% and 90% points. Its count includes its share of the bonds, so a formally empty shell has one too.", "Energies are from the Fermi level, and states are counted down to −12 eV, or −17 for La 5d, Ga 4s, Ga 4p and Si 3p. A shell may have gaps between its marks, so its centre is a mean and needn't be a level. Weight in a distant band can pull a mark far out, and the centre too.", "Densities of states are of both spins, and are converged to about 5%, except beside narrow peaks and in dips. Those at the Fermi level are averaged over about 0.1 eV, so beside a steep edge they take in its tail.", "The rest of the states lies in shells that aren't named, such as most elements' outer s, or in no orbital, as between the atoms. Most metals' empty p shells aren't projected on, so their neighbours' counts and shares take in part of that weight.", "The d shell of La is wide enough to take in part of the neighbours' states, so its weight in the filled states and at the Fermi level can be too high.", "The f shell of La is empty in the free atom, so its count is mixed in from other states, and its weight in the filled states and at the Fermi level depends much on the projection."], "values": {"filled_shells": {"La 5d": {"electrons_per_atom": 2.0, "centre_eV": -2.43, "lower_mark_eV": -7.0, "upper_mark_eV": -0.2}, "La 4f": {"electrons_per_atom": 0.2, "centre_eV": -1.79, "lower_mark_eV": -4.8, "upper_mark_eV": -0.2}, "Pd 4d": {"electrons_per_atom": 9.2, "centre_eV": -3.44, "lower_mark_eV": -4.8, "upper_mark_eV": -2.1}, "Ga 4s": {"electrons_per_atom": 1.1, "centre_eV": -6.53, "lower_mark_eV": -9.0, "upper_mark_eV": -1.7}, "Ga 4p": {"electrons_per_atom": 2.1, "centre_eV": -2.86, "lower_mark_eV": -6.7, "upper_mark_eV": -0.3}, "Si 3p": {"electrons_per_atom": 2.7, "centre_eV": -3.63, "lower_mark_eV": -7.4, "upper_mark_eV": -1.0}}, "states_at_the_fermi_level_per_eV_per_atom": 0.56, "mean_states_per_eV_per_atom_in_ranges_from_the_fermi_level": {"−1.5 to 0 eV": 0.5, "−0.3 to 0 eV": 0.62, "0 to 0.3 eV": 0.49, "0 to 1.5 eV": 0.38}, "shares_at_the_fermi_level_percent": {"Ga 4p": 37, "La 5d": 32, "Pd 4d": 12, "Si 3p": 4, "Ga 4s": 4, "La 4f": 3, "the rest": 8}, "states_at_the_fermi_level_per_eV_per_atom_of_its_element": {"La 5d": 0.9, "La 4f": 0.094, "Pd 4d": 0.23, "Ga 4s": 0.058, "Ga 4p": 0.52, "Si 3p": 0.24}}, "structure": {"cell": {"a": 4.336, "c": 10.378}, "sites": [["La", "2g", 0, 0.5, 0.2506], ["Pd", "1a", 0, 0, 0], ["Pd", "2g", 0, 0.5, 0.6273], ["Ga", "1c", 0.5, 0.5, 0.5], ["Ga", "1d", 0, 0, 0.5], ["Ga", "2g", 0, 0.5, 0.8662], ["Si", "1b", 0.5, 0.5, 0]], "relaxed_in": "r²SCAN", "starting_structure": "a calculated one from the Alexandria database"}, "ground_state": {"method": "r²SCAN", "program": "our DFT code", "energy_above_hull_meV_per_atom": 80, "magnetic_order": "none"}, "notes_on_the_results": {"notes": ["Within 1.5 eV of the Fermi level the density of states, per eV and atom and averaged over about 0.1 eV, is highest (0.63) at −0.15 eV. Within 1.5 eV of the Fermi level it is lowest (0.27) at +1.40 eV."]}, "run_times": {"this_property": ["Our DFT code, r²SCAN single point with density of states (10 atoms, 256 k-points, 1,575-point k-mesh for the density of states): 26 s on 16 vCPUs (AMD EPYC)."]}}